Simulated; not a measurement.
{"formula": "C6H14ClNO", "space_group": "P2_1", "property": "orbital make-up of the electronic states", "method": {"name": "r²SCAN+rVV10, with Löwdin's projections of the states", "program": "our DFT code", "known_error": "In our tests on 61 crystals, our DFT code and VASP agreed within 0.05 eV on a centre and 1 point on a share nine times in ten, but another choice of orbitals often changes a share by 10 to 60% of itself, and typically moves a centre by 0.1 eV, or by 0.3 for an early metal's d and 0.7 for a metal's p."}, "notes": ["Our DFT code projects the states on free atoms' orbitals, made orthogonal by Löwdin's method, and our own script averages over energy, so counts and shares are approximate.", "A shell's centre is the mean energy of the middle 80% of its filled states, over all its element's atoms, and its marks are the means around their 10% and 90% points. Its count includes its share of the bonds, so a formally empty shell has one too.", "Energies are from the valence-band top, and states are counted down to −12 eV. A shell may have gaps between its marks, so its centre is a mean and needn't be a level. Weight in a distant band can pull a mark far out, and the centre too.", "The shares of the highest filled and the lowest empty state are means over any states that are degenerate with them. Those within 0.3 eV can differ, since a flatter band nearby can outweigh that state.", "The remaining notes are on the crystal's structure and ground state.", "In a crystal of molecules, the gap in r²SCAN+rVV10 was typically 35 to 45% narrower than by G₀W₀ in our tests."], "caution": "Some of these results are doubtful; see the notes after them.", "structure": {"cell": {"a": 6.5, "b": 7.117, "c": 8.582, "beta": 101.77}, "sites": [["C", "2a", -0.0113, -0.0038, 0.2979], ["C", "2a", 0.1464, 0.4373, 0.5854], ["C", "2a", 0.3284, 0.5456, 0.9138], ["C", "2a", 0.3576, 0.5386, 0.625], ["C", "2a", 0.4247, 0.5047, 0.3646], ["C", "2a", 0.4661, 0.5, 0.7962], ["H", "2a", 0.0289, 0.4832, 0.9497], ["H", "2a", 0.0165, 0.1479, 0.3016], ["H", "2a", 0.0621, 0.4706, 0.4648], ["H", "2a", 0.1398, 0.3033, 0.874], ["H", "2a", 0.1726, 0.285, 0.5928], ["H", "2a", 0.14, 0.9247, 0.3211], ["H", "2a", 0.2955, 0.696, 0.9168], ["H", "2a", 0.3115, 0.3951, 0.3152], ["H", "2a", 0.3287, 0.6906, 0.6073], ["H", "2a", 0.4015, 0.4987, 0.0332], ["H", "2a", 0.3475, 0.6414, 0.3401], ["H", "2a", 0.3892, 0.0817, 0.1722], ["H", "2a", 0.5106, 0.3514, 0.8061], ["H", "2a", 0.4398, 0.9985, 0.6922], ["O", "2a", 0.5012, 0.48, 0.5302], ["N", "2a", 0.1214, 0.4495, 0.8674], ["Cl", "2a", 0.12, 0.0166, 0.8602]], "relaxed_in": "r²SCAN+rVV10", "starting_structure": "a measured one from the Crystallography Open Database"}, "values": {"filled_shells": {"C 2p": {"electrons_per_atom": 2.9, "centre_eV": -4.74, "lower_mark_eV": -8.5, "upper_mark_eV": -2.2}, "H 1s": {"electrons_per_atom": 0.7, "centre_eV": -5.01, "lower_mark_eV": -9.8, "upper_mark_eV": -2.0}, "O 2p": {"electrons_per_atom": 4.3, "centre_eV": -2.94, "lower_mark_eV": -6.8, "upper_mark_eV": -0.1}, "N 2p": {"electrons_per_atom": 3.6, "centre_eV": -7.03, "lower_mark_eV": -10.2, "upper_mark_eV": -2.9}, "Cl 3p": {"electrons_per_atom": 5.7, "centre_eV": -0.68, "lower_mark_eV": -1.5, "upper_mark_eV": -0.5}}, "shares_within_0.3_eV_of_the_valence_band_top_percent": {"O 2p": 61, "H 1s": 16, "C 2p": 14, "Cl 3p": 7, "the rest": 2}, "shares_within_0.3_eV_of_the_conduction_band_bottom_percent": {"H 1s": 44, "C 2p": 12, "O 2p": 2, "Cl 3p": 1, "N 2p": 1, "the rest": 41}, "shares_of_the_highest_filled_state_percent": {"O 2p": 63, "H 1s": 17, "C 2p": 15, "Cl 3p": 1, "the rest": 3}, "shares_of_the_lowest_empty_state_percent": {"H 1s": 45, "C 2p": 12, "O 2p": 2, "N 2p": 1, "the rest": 40}}, "ground_state": {"method": "r²SCAN+rVV10", "program": "our DFT code", "energy_above_hull_meV_per_atom": 124, "magnetic_order": "none"}, "notes_on_the_results": {"notes": ["What a shell has below the lowest energy that is counted, as in the 2s bands of N, O and F, is left out, so its count can be short. That limit may run through a band here, so the marks and centres of N 2p may depend on it.", "The rest of the states lies in shells that aren't named, such as most elements' outer s, or in no orbital, as between the atoms. At the conduction-band bottom it is so large that the named shells are a poor description.", "The remaining notes are on the crystal's structure and ground state.", "Its volume ends 7% smaller than in the measured structure from which it began. The calculation leaves out thermal and zero-point expansion.", "Learned potentials relaxed some other structures of this formula and put them higher, and DFT didn't calculate them, so one may still be lower."]}, "run_times": {"this_property": ["Our DFT code, r²SCAN+rVV10 single point with density of states (46 atoms, 48 k-points, 504-point k-mesh for the density of states): 2.9 min on 16 vCPUs (Intel Xeon)."]}}